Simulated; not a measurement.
{"formula": "Ba6Ca2RuIr3O18", "space_group": "Cm", "property": "altermagnetism and spin splitting", "method": {"name": "r²SCAN", "program": "dft", "known_error": "Its classing of a given order agreed with a second analysis for all 137 antiferromagnets in our tests, so it is as sure as the calculated order and structure."}, "notes": ["These values belong to the calculated collinear order, which may well not be the real one, and another order would have others.", "The values leave out spin–orbit coupling.", "The remaining notes are on the crystal's structure and ground state.", "Without a U, r²SCAN can turn an insulating oxide or halide with moments into a metal.", "The magnetic orders were compared without spin–orbit coupling, which is strong on Ru and Ir, and can change which is lowest.", "r²SCAN can give a metal moments that are too large, or that the real one lacks, and can choose the wrong order."], "values": {"is_altermagnet": false, "largest_spin_moment_within_a_sphere_μB": 1.36}, "structure": {"cell": {"a": 10.208, "b": 5.911, "c": 14.608, "beta": 90.75}, "sites": [["Ba", "2a", 0, 0, 0], ["Ba", "2a", 0.002, 0, 0.6707], ["Ba", "2a", 0.3294, 0, 0.4926], ["Ba", "2a", 0.3358, 0, 0.1786], ["Ba", "2a", 0.6645, 0, 0.3347], ["Ba", "2a", 0.6706, 0, 0.8349], ["Ca", "2a", 0.6663, 0, 0.5821], ["Ca", "2a", 0.6679, 0, 0.0874], ["Ru", "2a", 0.3316, 0, 0.9274], ["Ir", "2a", 0.0043, 0, 0.2491], ["Ir", "2a", 0.3381, 0, 0.7444], ["Ir", "2a", 0.9947, 0, 0.4205], ["O", "2a", 0.1556, 0, 0.3398], ["O", "2a", 0.1855, 0, 0.8274], ["O", "2a", 0.4813, 0, 0.0022], ["O", "2a", 0.4962, 0, 0.6799], ["O", "2a", 0.8358, 0, 0.4897], ["O", "2a", 0.8557, 0, 0.1672], ["O", "4b", 0.0666, 0.2305, 0.4995], ["O", "4b", 0.0853, 0.2318, 0.1758], ["O", "4b", 0.248, 0.2334, 0.9917], ["O", "4b", 0.2616, 0.2314, 0.669], ["O", "4b", 0.4093, 0.2266, 0.8371], ["O", "4b", 0.4228, 0.2628, 0.3321]], "relaxed_in": "r²SCAN", "starting_structure": "a calculated one from the Materials Project"}, "ground_state": {"method": "r²SCAN", "program": "dft", "energy_above_hull_meV_per_atom": 8, "magnetic_order": "antiferromagnetic"}, "notes_on_the_results": {"notes": ["In the calculated order, spins are opposed in all of the Ir2–Ru pairs at 2.67 Å. An element's sites are numbered as they come in the structure. The real crystal's pattern can be another.", "It isn't an altermagnet, since a translation takes one spin's atoms to the other's, which makes the two spins' bands the same at every k-point. None of the orders that were searched is one.", "The remaining notes are on the crystal's structure and ground state.", "The crystal's relaxation began in space group P3m1 with 30 atoms in the primitive cell, and didn't keep that symmetry.", "Against the structure on which the magnetic orders were first compared, the lowest one's relaxation shifts atoms by up to 0.15 Å.", "Spin–orbit coupling takes the ground state's density of states at the Fermi level from 0.22 to 0.34 per eV per atom."]}}